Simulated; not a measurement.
{"step": "SiCl2* → SiCl* + Cl*", "face": "Ti₅Si₃(0001)", "about": "Part of a network of reactions for the thermal atomic layer deposition of Ti5Si3 on itself. The slab was cut from the crystal at rev-vdW-DF2's lattice (a = 7.444, c = 5.105 Å), and is 7.7 Å thick, with its lowest 53% of atoms held and Si and Ti outermost. In rev-vdW-DF2 it had the lowest surface energy of 13 endings of 3 low-index faces that aren't polar, each in its smallest cell, at chemical potentials midway between those of the film's equilibria with its two neighbouring solids. It's a magnet in rev-vdW-DF2, with up to 0.3 μB on an atom, and the learned potentials that proposed its structures take no spin. In rev-vdW-DF2's tests of this slab with Cl, CO and an adatom, a finer k-mesh than the energies' moved an energy of adsorption by up to 0.005 eV (0.2%), and more held layers by 0.08 eV (3.8%), where the percentages are of those energies' mean size. The moments lie in the slab's held underside, and the calculated crystal has none. They vary by a few μB a cell with the method and the k-mesh, at little cost in energy. r²SCAN+rVV10 would make the clean slab a stronger magnet, and 10 meV an atom lower than without spin, but that state isn't used.", "method": "Plane-wave PAW DFT in our DFT code. rev-vdW-DF2 made the structures and vibrations, from starts that learned potentials proposed, and r²SCAN+rVV10, optB88-vdW and RPBE are single points on those structures. optB88-vdW is close kin to rev-vdW-DF2, so their agreement shows little, and RPBE has no dispersion, so it binds large fragments too weakly. A star marks what is adsorbed. Each fragment is alone in its cell on a clean face, where a film that grows is crowded and rough. Energies are electronic, with no zero-point energy unless they say so. The slab is Ti54Si36, with its lowest 48 atoms held, in a cell of 1.44 nm² by 25 Å, with a dipole correction. Its k-mesh is 2×2 shifted for structures and 3×3 shifted for energies, which are extrapolated from a Gaussian smearing of 0.2 eV. Each energy had a search for lower electronic states. rev-vdW-DF2's also tested for a magnet, and the other methods have spin only where it found one. Wavenumbers are with the slab held still, so by the reduced mass the stretch of a bond to one of its atoms is too low, by up to about half where that atom is much the lighter. Reactants and products are each at their lowest found, and apart, from runs that aren't among those timed here. Free molecules and solids were relaxed in rev-vdW-DF2 too, in cells and meshes of their own, and each method has one cutoff for them and the slab. Atoms count as bonded within 1.22 times the sum of their covalent radii plus 0.1 Å, and hollows of different stacking aren't told apart.", "search": "The learned potential PET-MAD began 18 scans and 40 guesses with the bonds half made, and refined the lowest, which it also tried at 24 other places. Another learned potential climbed from 32 copies of the lowest tops. DFT tried 3 of the lowest paths, and a lower one may exist. Moves between sites and conformers are taken to be faster than the step. One calculator jumped between all these structures, which is the likely cause of any warning on its trajectory's energy.", "known_errors": ["Against 15 barriers of small molecules on Ru, Rh, Ir and NiAl, derived from measurements (three are those of functionals that match molecular beams, one of them RPBE), the mean absolute error was 0.41 eV (46% of the mean size) in rev-vdW-DF2, 0.50 (55%) in r²SCAN+rVV10, 0.35 (39%) in optB88-vdW and 0.16 (18%) in RPBE. On average rev-vdW-DF2 put the 7 from the gas 0.56 eV (77%) too low, the 5 splittings on the surface 0.29 eV (31%) too low and the 3 recombinations 0.28 eV (22%) too high. In rev-vdW-DF2, 29 differences between them of over 0.2 eV (0.87 on average) were 58% off, and 86% had the right sign. So rev-vdW-DF2 missed our pass mark (0.2 eV and 25%, with differences under 50% off and 85% right in sign). RPBE met it. Trends between faces are barely tested. No measured case had a halogen, a precursor or a large ligand, or was on Mo or a silicide.", "A random 162 steps were searched again on PET-MAD alone, about three times as hard and from another seed. In rev-vdW-DF2 its top was over 0.1 eV lower (about 14% of a typical barrier) in 24, and that much higher in 11. Only 10 of the lower ones were converged saddles that lead to the products, and those were at most 0.5 eV lower.", "As a test of the program alone, VASP made r²SCAN+rVV10 single points on the same structures for 1099 steps of smaller fragments without spin. Its barriers differed from our DFT code's by a mean 0.004 eV (0.6% of their mean size), and by at most 0.03."], "outcome": "The top is a saddle that was converged on DFT's forces, with a negative curvature along its mode. DFT relaxations from its two sides gave the structures before and after it. Those could stop at 0.05 eV/Å, so either may be a shelf and no true minimum. The saddle's mode hardly changes the reacting Si–Cl distance, so it's mainly another motion, such as a turn, a slide or an approach to the slab.", "top_above_the_reactants_eV": {"rev-vdW-DF2": 0.64, "r²SCAN+rVV10": 0.63, "optB88-vdW": 0.59, "RPBE": 0.44, "range": "0.20 eV, 35% of their mean size (0.05 eV without RPBE)"}, "top_above_the_free_molecule_eV": {"rev-vdW-DF2": -2.96, "r²SCAN+rVV10": -3.27, "optB88-vdW": -2.94, "RPBE": -2.13, "range": "1.14 eV, 40% of their mean size (0.33 eV without RPBE)", "signs": "agree"}, "reaction_energy_eV": {"rev-vdW-DF2": -0.86, "r²SCAN+rVV10": -0.87, "optB88-vdW": -0.82, "RPBE": -0.66, "range": "0.21 eV, 26% of their mean size (0.05 eV without RPBE)", "signs": "agree"}, "rates": {"about": "By transition-state theory, at kT/h over the highest in free energy of the top and the two sides, with no tunnelling, diffusion or count of equivalent paths. Where two fragments meet, a constant is per site, and is to be multiplied by both coverages. The adsorbate's atoms vibrate harmonically on a rigid slab, with imaginary modes and those under 50 cm⁻¹ raised to that, which understates the entropy of what is loosely bound.", "°C": [200, 300, 400], "forward": {"rev-vdW-DF2_zero_point_change_to_the_top_eV": -0.01, "rev-vdW-DF2_prefactor_over_the_top_at_300_°C_per_s": "9.1e+12", "log10_rate_constant_per_s": {"rev-vdW-DF2": [6.3, 7.5, 8.3], "r²SCAN+rVV10": [6.3, 7.5, 8.3], "optB88-vdW": [6.7, 7.8, 8.6], "RPBE": [8.3, 9.1, 9.7], "range": [2.0, 1.6, 1.4], "range_without_RPBE": [0.4, 0.3, 0.3]}}, "backward": {"rev-vdW-DF2_zero_point_change_to_the_top_eV": -0.01, "rev-vdW-DF2_prefactor_over_the_top_at_300_°C_per_s": "5.0e+12", "log10_rate_constant_per_s": {"rev-vdW-DF2": [-3.2, -0.4, 1.5], "r²SCAN+rVV10": [-3.3, -0.5, 1.5], "optB88-vdW": [-2.3, 0.3, 2.1], "RPBE": [0.9, 3.0, 4.4], "range": [4.2, 3.5, 2.9], "range_without_RPBE": [1.0, 0.8, 0.6]}}, "from_the_gas": {"about": "Of an ideal gas that is trapped at every collision, and then either leaves or takes this step, on 15 sites a nm².", "collisions_per_site_and_s_at_10_Pa": [8100.0, 7400.0, 6800.0], "log10_chance_per_collision": {"rev-vdW-DF2": [0.0, 0.0, 0.0], "r²SCAN+rVV10": [0.0, 0.0, 0.0], "optB88-vdW": [0.0, 0.0, 0.0], "RPBE": [0.0, 0.0, 0.0], "range": [0.0, 0.0, 0.0], "range_without_RPBE": [0.0, 0.0, 0.0]}}}, "in_rev-vdW-DF2": {"apart": {"SiCl2*": "Cl to 1 Ti (×2); Si to 3 Ti", "Cl*": "Cl to 3 Ti", "SiCl*": "Si to 1 Si and 3 Ti; Cl to 1 Ti"}, "along_the_path": {"before": {"eV_against_the_top_on_the_structures_mesh": -0.63, "parting_Si2–Cl3_Å": 2.23, "bonded": "Cl to 1 Ti (×2); Si to 3 Ti"}, "top": {"eV_against_the_top_on_the_structures_mesh": 0.0, "parting_Si2–Cl3_Å": 3.13, "bonded": "Si to 1 Si and 3 Ti; Cl to 1 Ti"}, "after": {"eV_against_the_top_on_the_structures_mesh": -0.01, "parting_Si2–Cl3_Å": 3.18, "bonded": "Si to 1 Si and 3 Ti; Cl to 1 Ti"}}, "at_the_top": {"bonds_to_the_slab_Å": {"Si2–Ti(s)": [2.41, 2.55, 2.83], "Si2–Si(s)": [2.58], "Cl3–Ti(s)": [2.26]}, "own_bonds_Å": {"Cl1–Si2": 2.08}, "bader_charge_e": -1.14, "bader_charges_e": {"Cl1": -0.72, "Si2": 0.15, "Cl3": -0.57}, "work_function_eV": {"clean": 4.54, "with_it": 5.04}, "d_band_centre_of_the_bonded_atoms_when_clean_eV": 0.95, "moment_of_the_cell_μB": {"clean": 2.07, "with_it": 1.38}, "largest_move_of_a_slab_atom_Å": 0.42, "wavenumbers_cm-1": "19i 69 75 96 150 186 212 292 542", "structure_Å": "Cl1 0.00 0.00 3.43; Si2 -0.73 -0.45 1.54; Cl3 -3.28 1.14 2.41; Ti(s) -1.36 -2.02 -0.18; Ti(s) -2.84 0.88 0.21; Ti(s) 0.36 1.02 -0.24; Si(s) 1.14 -1.43 0.06"}}, "notes": ["No barrier was sought between the gas and its adsorbed state."], "doubts": ["Some of these results are doubtful; see the notes after them."], "notes_on_the_results": {"doubts": ["SiCl2* has no spin in r²SCAN+rVV10, which would make the slab a stronger magnet. Its energy includes rev-vdW-DF2's change with spin less the clean slab's, of -0.01 eV.", "SiCl2* had the program's warning on its electronic state: unconfirmed state.", "Cl* has no spin in r²SCAN+rVV10, which would make the slab a stronger magnet. Its energy includes rev-vdW-DF2's change with spin less the clean slab's, of -0.03 eV.", "Cl* had the program's warning on its electronic state: unconfirmed state.", "SiCl* has no spin in r²SCAN+rVV10, which would make the slab a stronger magnet. Its energy includes rev-vdW-DF2's change with spin less the clean slab's, of -0.01 eV.", "SiCl* had the program's warning on its electronic state: unconfirmed state.", "The top has no spin in r²SCAN+rVV10, which would make the slab a stronger magnet. Its energy includes rev-vdW-DF2's change with spin less the clean slab's, of -0.01 eV.", "The top had the program's warning on its electronic state: unconfirmed state."]}, "run_times": ["a search for a fragment's poses with the learned potential PET-MAD (93 atoms): 842 s on 16 vCPUs (Intel Xeon).", "a search for a step's saddles with the learned potential PET-MAD (93 atoms): 918 s on 16 vCPUs (AMD EPYC).", "rev-vdW-DF2 search for a saddle and its ends in our DFT code, with the learned potential PET-MAD choosing the steps, 2 runs (93 atoms): 1,289 to 5,550 s each on 16 vCPUs (AMD EPYC).", "rev-vdW-DF2 relaxation of a slab in our DFT code (90 atoms): 360 s on 16 vCPUs (AMD EPYC).", "rev-vdW-DF2 single point on a slab in our DFT code, with a search for lower electronic states, 5 runs (90 to 93 atoms): 38 to 9,352 s each on 16 vCPUs (AMD EPYC, Intel Xeon).", "r²SCAN+rVV10 single point on a slab in our DFT code, with a search for lower electronic states, 2 runs (90 to 93 atoms): 225 to 334 s each on 16 vCPUs (Intel Xeon).", "optB88-vdW single point on a slab in our DFT code, with a search for lower electronic states, 2 runs (90 to 93 atoms): 889 to 1,819 s each on 16 vCPUs (AMD EPYC, Intel Xeon).", "RPBE single point on a slab in our DFT code, with a search for lower electronic states, 2 runs (90 to 93 atoms): 942 to 1,175 s each on 16 vCPUs (AMD EPYC, Intel Xeon).", "searches for saddles and their ends with a learned potential, and not DFT (93 atoms): 32 s on one shared H100.", "rev-vdW-DF2 force constants of an adsorbate by finite differences in our DFT code (93 atoms): 2,062 s on 16 vCPUs (Intel Xeon)."]}